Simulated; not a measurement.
{"formula": "Ba2LuInSe5", "space_group": "Cmc2_1", "property": "spin–orbit splittings at the band edges", "method": {"name": "r²SCAN with spin–orbit coupling", "program": "dft", "known_error": "In our tests on 11 semiconductors with no atom heavier than tellurium, r²SCAN's split-off energies were typically 5% under the measured ones (in Carrier and Wei, arXiv:cond-mat/0403409), while its gaps are usually too narrow, and its spin splittings have had only one test against measurement (Sakano et al., arXiv:1205.3005)."}, "notes": ["The bands, and so the gap, were made self-consistent with spin–orbit coupling, with no atom moved.", "The remaining notes are on the crystal's structure and ground state.", "The gap in r²SCAN+rVV10 is typically 20 to 30% too narrow, by our tests."], "caution": "Some of these results are doubtful; see the notes after them.", "structure": {"cell": {"a": 4.232, "b": 18.725, "c": 13.304}, "sites": [["Ba", "4a", 0, 0.1179, 0], ["Ba", "4a", 0, 0.1337, 0.3692], ["Lu", "4a", 0, 0.211, 0.664], ["In", "4a", 0, 0.4477, 0.2447], ["Se", "4a", 0, 0.052, 0.6304], ["Se", "4a", 0, 0.291, 0.0274], ["Se", "4a", 0, 0.3116, 0.31], ["Se", "4a", 0, 0.3547, 0.6816], ["Se", "4a", 0, 0.4949, 0.9159]], "relaxed_in": "r²SCAN+rVV10", "starting_structure": "a calculated one from the Open Quantum Materials Database"}, "values": {"r²SCAN_gap_without_the_coupling_eV": 1.64, "r²SCAN_gap_with_the_coupling_eV": 1.54, "valence_top_at": "Γ", "conduction_bottom_at": "Γ", "valence_spin_splitting_meV": 0, "valence_spin_splitting_coefficient_α_eV_Å": 0.16, "conduction_spin_splitting_meV": 0, "conduction_spin_splitting_coefficient_α_eV_Å": 0.14}, "ground_state": {"method": "r²SCAN+rVV10", "program": "dft", "energy_above_hull_meV_per_atom": 0, "magnetic_order": "none"}, "notes_on_the_results": {"notes": ["Without the coupling, the valence edge at Γ has three levels within 102 meV. With it, the second pair of levels there lies 79 meV lower than the first, and the third 290 meV lower. The closest fit to one threefold level has a split-off energy of 239 meV. That doesn't count as a value, since without the coupling another level lies only 133 meV beyond them, and may be among those pairs.", "Without the coupling, the conduction edge isn't a threefold level that lies clear of the other bands, so it gets no split-off energy.", "Spins at the valence edge: the band's two branches lie within 1 meV of each other. Near Γ they part by 2αk, with a linear coefficient α of 0.16 eV Å along [0 1 0] and next to nothing across it. The spins keep mostly to one axis, along [1 0 0]. Their component along it makes up 100% of their squared length, with each direction of k weighted by its splitting squared. Rashba's pattern makes up 44% of the spins' squared length, with the same weights.", "Spins at the conduction edge: the band's two branches lie within 1 meV of each other. Near Γ they part by 2αk, with a linear coefficient α of 0.14 eV Å along [1 0 0], 0.05 along [0 1 0], and next to nothing at right angles to both. The spins mix Rashba's pattern with Dresselhaus's. Their component along any one axis makes up at most 87% of their squared length, with each direction of k weighted by its splitting squared. Rashba's pattern makes up 84% of the spins' squared length, with the same weights."]}, "run_times": {"this_property": ["r²SCAN single point, 2 runs (18 atoms): 23 s (20 k-points) and 54 s (80 k-points) on 4 vCPUs (AMD EPYC).", "r²SCAN single point with band energies (18 atoms, 20 k-points, bands at 48 k-points): 22 s on 16 vCPUs (AMD EPYC).", "r²SCAN single point with band energies (18 atoms, 20 k-points, bands at 4 k-points): 25 s on 4 vCPUs (AMD EPYC).", "r²SCAN+SOC single point with band energies (18 atoms, 20 k-points, with a search for the band edges over many further k-points): 2.8 min on 16 vCPUs (AMD EPYC).", "Together these used 58 vCPU-minutes."]}}